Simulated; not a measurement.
{"formula": "Mg3In2S6", "space_group": "R3", "property": "Seebeck coefficient against doping and temperature", "of": {"carriers": "holes"}, "method": {"name": "Boltzmann equation at a constant relaxation time, on HSE06's bands with spin–orbit coupling, as our own script fitted them to its levels and r²SCAN's", "program": "The DFT code and BoltzTraP2 26.3.1", "known_error": "In our only tests with gaps over 1 eV in r²SCAN, on three oxides and TiCoSb, whose gaps reach 2.2 eV, it fell short of all 14 measured coefficients, typically by a third."}, "notes": ["BoltzTraP2 interpolated the bands from 76 k-points that symmetry leaves distinct, and misses further points near the edges by about 1 meV.", "Each mass is that of one parabolic band with as many holes and the same conductivity or Seebeck coefficient.", "The values without an axis are for grains of all orientations side by side.", "While one sign of carrier conducts, the coefficient depends on how the relaxation time changes with energy, and not on its length. The second set of values has scattering in proportion to the density of states, which in doped crystals missed measurements by more, nearly always falling short, and sometimes had the wrong sign.", "The highest power factor is sought among the dopings of 10¹⁷ to 10²¹ per cm³ that give the coefficient the carriers' own sign, and leave the Fermi level within 0.5 eV of the gap.", "Doping only moves the Fermi level in the static crystal's bands, which is crude at 10²¹ per cm³. Phonon drag and polarons are left out, and whether the crystal can be so doped or so heated isn't calculated.", "The remaining notes are on the crystal's structure and ground state.", "The gap in r²SCAN+rVV10 is typically 20 to 30% too narrow, by our tests."], "structure": {"cell": {"a": 6.942, "c": 19.256}, "sites": [["Mg", "9b", 0.0017, 0.321, 0], ["In", "3a", 0, 0, 0.1631], ["In", "3a", 0, 0, 0.5002], ["S", "3a", 0, 0, 0.294], ["S", "3a", 0, 0, 0.6294], ["S", "3a", 0, 0, 0.9594], ["S", "9b", 0.0149, 0.3456, 0.4613]], "relaxed_in": "r²SCAN+rVV10", "starting_structure": "a calculated one, made by putting other elements into a structure from the Materials Project or the Crystallography Open Database and relaxing it with the learned potential PET-OMat"}, "values": {"net_doping_per_cm3": [1e+18, 1e+19, 1e+20, 1e+21], "seebeck_coefficient_microvolt_per_K": {"300 K": [604, 407, 217, 73], "600 K": [693, 495, 299, 116], "900 K": [731, 533, 335, 139]}, "seebeck_coefficient_with_scattering_by_density_of_states_microvolt_per_K": {"300 K": [541, 344, 159, 29], "600 K": [636, 438, 244, 76], "900 K": [689, 491, 294, 112]}, "seebeck_coefficient_by_axis_microvolt_per_K": {"a": {"300 K": [627, 429, 239, 86], "600 K": [712, 514, 317, 128], "900 K": [747, 549, 350, 153]}, "c": {"300 K": [599, 401, 212, 69], "600 K": [687, 489, 293, 112], "900 K": [725, 527, 329, 134]}}, "conductivity_over_relaxation_time_1e18_per_ohm_m_s": {"300 K": [0.017, 0.17, 1.6, 12], "600 K": [0.013, 0.13, 1.2, 10], "900 K": [0.01, 0.1, 0.98, 8.3]}, "conductivity_over_relaxation_time_by_axis_1e18_per_ohm_m_s": {"a": {"300 K": [0.0052, 0.052, 0.52, 4.8], "600 K": [0.0047, 0.047, 0.46, 4.1], "900 K": [0.004, 0.04, 0.39, 3.5]}, "c": {"300 K": [0.041, 0.4, 3.8, 26], "600 K": [0.029, 0.29, 2.8, 22], "900 K": [0.022, 0.22, 2.2, 18]}}, "fermi_level_below_the_valence_band_top_eV": {"300 K": [-0.12, -0.06, 0.01, 0.12], "600 K": [-0.3, -0.18, -0.06, 0.1], "900 K": [-0.51, -0.33, -0.15, 0.06]}, "conductivity_mass_in_electron_masses": {"300 K": [1.7, 1.7, 1.7, 2.3], "600 K": [2.2, 2.2, 2.3, 2.8], "900 K": [2.8, 2.8, 2.9, 3.4]}, "seebeck_mass_in_electron_masses": {"300 K": [2.4, 2.4, 2.4, 2.5], "600 K": [2.4, 2.4, 2.3, 2.2], "900 K": [2.1, 2.1, 2.1, 1.8]}, "highest_power_factor_over_relaxation_time_1e10_W_per_m_K2_s": {"300 K": 8.6, "600 K": 16, "900 K": 18}, "doping_at_that_power_factor_per_cm3": {"300 K": 3e+20, "600 K": 5e+20, "900 K": 6e+20}, "seebeck_coefficient_at_that_power_factor_microvolt_per_K": {"300 K": 148, "600 K": 175, "900 K": 188}, "gap_of_these_bands_eV": 2.69}, "ground_state": {"method": "r²SCAN+rVV10", "program": "dft", "energy_above_hull_meV_per_atom": 78, "magnetic_order": "none"}, "notes_on_the_results": {"notes": ["The bands are r²SCAN's, corrected by a fit to HSE06's own levels at 42 k-points. Near the edges the fit misses a point that is left out of it by about 1 meV, on average.", "The bands have a gap of 2.69 eV, against a gap of 2.10 eV in r²SCAN with spin–orbit coupling.", "Within 0.3 eV of their top, the valence bands have maxima at Γ (one valley)."]}, "run_times": {"this_property": ["r²SCAN single point, 2 runs (11 atoms): 7 s (50 k-points) and 15 s (162 k-points) on 4 vCPUs.", "r²SCAN single point with band energies, 2 runs (11 atoms, 50 k-points): 7 s (bands at 3 k-points) and 25 s (bands at 40 k-points) on 4 vCPUs (AMD EPYC).", "r²SCAN+SOC single point with band energies, 4 runs (11 atoms, 50 k-points): from 10 s (bands at 4 k-points) to 35 s (bands at 69 k-points) on 16 vCPUs (Intel Xeon), summing to 84 s.", "Gaussian-process model of a hybrid's correction to the bands, 3 runs: 1 to 2 s each on 4 vCPUs (AMD EPYC), summing to 4 s.", "HSE06+SOC single point with band energies, 2 runs (11 atoms, 16 k-points, light settings): 7.1 min (bands at 17 k-points) and 7.3 min (bands at 21 k-points) on 16 vCPUs (Intel Xeon).", "BoltzTraP2, band interpolation and Boltzmann transport (11 atoms, 14 bands, 76 irreducible k-points): 8 s on 4 vCPUs (AMD EPYC).", "BoltzTraP2, band interpolation and search for valleys (11 atoms, 14 bands, 76 irreducible k-points): 3 s on 4 vCPUs (AMD EPYC).", "Together these used 4.3 vCPU-hours."]}}